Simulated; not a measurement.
{"title": "Sb dissolved in Zr", "series": ["Guests in Zr, on the host's site", "Sb in elemental metals, on the host's site"], "method": "Plane-wave PAW DFT in our DFT code, in a neutral periodic cell of the ideal crystal, of fixed size, at 0 K, with no zero-point energy or spin–orbit coupling. The learned potential PET-MAD-S 1.6 proposed starting structures, and gives none of the values. r²SCAN relaxed them with quicker settings: a 2×2×2 k-mesh, a smearing of 0.2 eV, coarser grids, larger cores for a host's late metals, and plane waves that fade out around 390 eV. r²SCAN's energies are single points at those structures, on a 5×5×4 mesh (interpolated from a coarser one) with that cutoff at 390 eV and a search for lower electronic and magnetic states, and are extrapolated from a smearing of 0.1 eV to none. PBEsol, RPBE and optB86b-vdW gave single points on the coarse mesh, with spin only where r²SCAN has moments and with those structures stretched to each one's own lattice, and take r²SCAN's correction for the mesh.", "definitions": "A solution energy is that of putting one guest atom in the crystal, and is positive where that costs energy. The guest comes from rhombohedral Sb. A removed host atom joins the host. A relaxation volume is by how much the defect would swell the crystal at a fixed shape (which the bulk modulus also assumes), from the cell's pressure. The strain energy is roughly what that swelling would take off the solution energy, and hasn't been taken off. A route's highest saddle includes the making of any vacancy, and so is its activation energy in equilibrium, along its easiest direction. Routes and sites that aren't listed aren't compared, and may be lower.", "known_errors": "These solution energies haven't been checked against measurements. In metals, solutes' activation energies by vacancies were on average 6% off the measured ones, and their differences 74%. That misses our mark for the differences. In tests, a final mesh 1.6 times as dense moved 9 solution energies by 0.03 eV on average (0.9% of their size, and 0.06 eV at most). Cells of twice the size moved 15 solution energies by 0.05 eV on average (1.4% of their size, and 0.19 eV at most). VASP in our DFT code's place moved 9 solution energies by 0.01 eV on average (0.3% of their size, and 0.03 eV at most).", "host": {"name": "Zr", "structure": "hexagonal close-packed", "space_group": "P6_3/mmc (194)", "r²SCAN lattice constants, Å": [3.245, 3.245, 5.155], "r²SCAN bulk modulus, GPa": 95, "supercell": "96 sites, at least 12.98 Å from their images"}, "sites": {"on the Zr site": {"solution energy, eV": {"r²SCAN": -1.54, "PBEsol": -1.6, "RPBE": -1.29, "optB86b-vdW": -1.47}, "agreement": "r²SCAN, PBEsol, RPBE and optB86b-vdW put it from -1.60 to -1.29 eV, a spread of 20% of r²SCAN's value.", "in r²SCAN": {"guest's nearest atoms' distances, Å": {"Zr": [3.16, 3.16, 3.16, 3.16, 3.16, 3.16, 3.2, 3.2, 3.2, 3.2, 3.2, 3.2]}, "guest's moment, μB": 0.0, "relaxation volume, Å³": -5.3, "those distances in the perfect crystal, Å": {"Zr": [3.19, 3.19, 3.19, 3.19, 3.19, 3.19, 3.24, 3.24, 3.24, 3.24, 3.24, 3.24]}, "guest's distance from the site, Å": 0.0, "largest move of a host atom, Å": 0.06, "strain energy of the fixed cell, eV": 0.0, "atoms around the guest (x y z from it, Å)": "Zr -1.59 -0.92 2.57; Zr 0.00 1.84 2.57; Zr 0.01 1.84 -2.57; Zr -1.60 -0.92 -2.57; Zr 1.60 -0.93 -2.56; Zr 1.60 -0.92 2.56; Zr -1.57 -2.79 0.00; Zr 1.63 2.76 0.00; Zr -1.63 2.76 0.00; Zr -3.20 0.03 0.00; Zr 3.20 0.03 0.00; Zr 1.57 -2.79 0.00"}}}, "compared": {"each route's highest saddle over the guest on its lowest site, eV": {"by vacancies": {"r²SCAN": 3.1, "PBEsol": 3.04, "RPBE": 2.78, "optB86b-vdW": 2.96}}}, "run_times": ["r²SCAN relaxation of the perfect supercell, in our DFT code (96 atoms): 91 s on 16 vCPUs (AMD EPYC).", "r²SCAN single points at the full cutoff, on the fine mesh with a search for lower electronic states, and on the coarse mesh, in our DFT code (96 atoms): 557 s on 16 vCPUs (AMD EPYC).", "single points in PBEsol, RPBE, optB86b-vdW, in our DFT code (96 atoms): 147 s on 8 vCPUs (AMD EPYC).", "relaxations of a reference crystal or molecule in each functional, in our DFT code, 4 runs (2 to 6 atoms): 6 to 56 s each on 8 vCPUs (AMD EPYC).", "a search for single sites' forms with the learned potential PET-MAD-S 1.6, which only proposes structures (96 atoms): 53 s on 4 vCPUs (AMD EPYC).", "r²SCAN relaxations of one site, in our DFT code (96 atoms): 156 s on 8 vCPUs (AMD EPYC 9755).", "r²SCAN single points at the full cutoff, on the fine mesh with a search for lower electronic states, and on the coarse mesh, in our DFT code (96 atoms): 34 s on one H100.", "single points in PBEsol, RPBE, optB86b-vdW, in our DFT code (96 atoms): 10 s on one H100."]}